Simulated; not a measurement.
{"formula": "Ca2Ni", "space_group": "C2/m", "property": "electric field gradients and quadrupole couplings", "method": {"name": "r²SCAN+rVV10", "program": "our DFT code", "known_error": "In our tests on 74 crystals, 83 quadrupole couplings of various elements lay typically 10% from the measured ones, and within 25% four times in five, though small ones can be far off."}, "notes": ["The gradients are for atoms at rest. Vzz is the tensor's principal value of largest size. A coupling is the size of eQVzz/h, for the isotope's tabulated quadrupole moment Q (Stone, IAEA, INDC(NDS)-0833, 2021). A site's number counts its element's sites in the structure's order.", "The gradient at Ni is less sure than the known error says. In our repeats of gradients over 0.3 × 10²¹ V/m² that passed our other checks, our DFT code's and VASP's sizes differed by over a quarter at 17 of 48 sites of Ni and 12 of 44 of Ir, against 4% of all others."], "caution": "Some of these results are doubtful; see the notes after them.", "values": {"sites": {"Ca1": {"Vzz_1e21_V_per_m2": 1.85, "asymmetry": 0.84, "Vzz_axis": "at 71° to its shortest bond (to Ni)", "isotope": "43Ca", "quadrupole_coupling_size_MHz": 1.82, "highest_NQR_line_MHz": 0.361}, "Ca2": {"Vzz_1e21_V_per_m2": 1.2, "asymmetry": 0.38, "Vzz_axis": "at 78° to its shortest bond (to Ni)", "isotope": "43Ca", "quadrupole_coupling_size_MHz": 1.18, "highest_NQR_line_MHz": 0.25}, "Ni": {"Vzz_1e21_V_per_m2": -1.14, "asymmetry": 0.04, "isotope": "61Ni", "quadrupole_coupling_size_MHz": 4.46, "highest_NQR_line_MHz": 2.23}}}, "structure": {"cell": {"a": 12.454, "b": 3.956, "c": 8.458, "beta": 127.92}, "sites": [["Ca", "4i", 0.0749, 0, 0.3741], ["Ca", "4i", 0.3139, 0, 0.9059], ["Ni", "4i", 0.395, 0, 0.343]], "relaxed_in": "r²SCAN+rVV10", "starting_structure": "a calculated one from the Alexandria database"}, "ground_state": {"method": "r²SCAN+rVV10", "program": "our DFT code", "energy_above_hull_meV_per_atom": 52, "magnetic_order": "none"}, "notes_on_the_results": {"notes": ["At Ni, a coarser mesh of k-points may change the gradient by up to a quarter, or by 0.04 × 10²¹ V/m² where it is small.", "Where the asymmetry is near 1, Vzz's sign and axis say little.", "The remaining notes are on the crystal's structure and ground state.", "Another structure of this formula, one from OQMD in space group Pnma, lies 43 meV per atom below the crystal."]}, "run_times": {"this_property": ["Our DFT code, r²SCAN+rVV10 single point with electric field gradients, 2 runs (6 atoms): 14 s (1,176 k-points) and 17 s (2,430 k-points) on 16 vCPUs (AMD EPYC)."]}}